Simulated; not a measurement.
{"formula": "GaTaO4", "space_group": "Pnc2", "property": "piezoelectric response", "method": {"name": "r²SCAN, from the Berry phases and stresses of strained cells, the Born charges and the vibrations at Γ, at 0 K", "program": "dft", "known_error": "In our tests of r²SCAN on three crystals like wurtzite, d₃₃ was 2 to 20% from the measured one, and a soft crystal's coefficients, or those whose electrons' and atoms' parts largely cancel, can be much further off."}, "notes": ["The coefficients are the independent ones of one domain, in Voigt's notation, with x along a and y in the plane of a and b. e is for a held strain, and d for a free crystal. Both change sign in the inverted crystal.", "The values leave out spin–orbit coupling.", "The remaining notes are on the crystal's structure and ground state.", "In a wide-gap oxide of Ti, V, Nb, Ta, Mo or W, the gap in r²SCAN is typically 0 to 15% below the measured edge of absorption, by our tests."], "caution": "The crystal's structure or ground state is in some doubt; see the notes after the results.", "structure": {"cell": {"a": 4.935, "b": 4.637, "c": 5.575}, "sites": [["Ga", "2a", 0, 0, 0], ["Ta", "2b", 0.5, 0, 0.3548], ["O", "4c", 0.1776, 0.2294, 0.2796], ["O", "4c", 0.3289, 0.7246, 0.5561]], "relaxed_in": "r²SCAN", "starting_structure": "a calculated one from the Materials Project"}, "values": {"largest_longitudinal_e_C_per_m2": 1.15, "largest_longitudinal_d_pC_per_N": 8.1, "largest_shear_d_pC_per_N": 19.8, "size_of_hydrostatic_d_pC_per_N": 1.0, "largest_longitudinal_g_mV_m_per_N": 35.9, "largest_thickness_coupling_k2_percent": 1.9, "largest_shear_thickness_coupling_k2_percent": 11.5, "largest_clamped_film_e31f_C_per_m2": 1.81, "largest_harvesting_figure_GPa": 15.4, "e_C_per_m2": {"e15": -1.13, "e24": 1.46, "e31": -0.38, "e32": 0.17, "e33": -0.27}, "d_pC_per_N": {"d15": -16.9, "d24": 19.8, "d31": -1.5, "d32": 1.9, "d33": -1.4}, "elastic_constants_GPa": {"C11": 362, "C12": 169, "C13": 119, "C22": 356, "C23": 178, "C33": 309, "C44": 73.8, "C55": 67.1, "C66": 110}}, "ground_state": {"method": "r²SCAN", "program": "dft", "energy_above_hull_meV_per_atom": 27, "magnetic_order": "none"}, "notes_on_the_results": {"notes": ["The longitudinal e is largest in size along (x, y, z) = (0.00, 0.83, 0.56), at +1.15 C/m². Of that, −0.06 comes from the electrons with the atoms held, and +1.21 from the atoms' shifts.", "A plate's most nearly longitudinal thickness vibration has a coupling k² of up to 1.9%, with the plate's normal along (x, y, z) = (0.74, 0.00, 0.68). Along it, the static permittivity with the cell held is 21.8, and the stiffness against stretching is 297 GPa. A shear thickness vibration's k² is up to 11.5%, with the normal along b. Its motion is along (x, y, z) = (0.00, 0.00, 1.00), with an e of 1.46 C/m² in size and a stiffness at zero field of 73.8 GPa. The static permittivity along that normal is 25.3.", "In a film that its substrate holds in the plane, the transverse coefficient e₃₁,f, which is the charge on its faces for a stretch in the plane, is up to 1.81 C/m² in size, with the film's normal along (x, y, z) = (0.21, 0.82, 0.53). With that normal, e₃₁,f is −1.81 C/m² for a stretch along (x, y, z) = (0.23, −0.57, 0.78), against −0.40 for one across that. Of the −1.81, −0.01 comes from the electrons with the atoms held, and −1.80 from the atoms' shifts. The harvesting figure e₃₁,f²/ε is up to 15.4 GPa, with the normal along (x, y, z) = (0.17, 0.80, 0.57), where e₃₁,f is 1.80 C/m² in size and the film's relative permittivity is 23.9.", "In size, the largest longitudinal d is 8.1 pC/N, along (x, y, z) = (0.00, 0.83, 0.56). The largest voltage coefficient g of a plate with electrodes on its faces, which is d over the free crystal's permittivity, both along its normal, is 35.9 mV m/N, along (x, y, z) = (0.00, 0.80, 0.60). The largest shear coefficient of any cut is 19.8 pC/N in size, with the field along b, and the shear in a plane that contains the field. The hydrostatic coefficient, which is the polarisation that an equal pressure on all sides gives, is 1.0 pC/N in size. For a field along the polar axis, in whichever sense gives the larger result, the least of the three principal strain coefficients is −1.5 pC/N.", "The remaining notes are on the crystal's structure and ground state.", "The crystal lies 27 meV per atom above another structure of this formula, one built by analogy with a form of InTaO₄, in space group P2/c."]}, "run_times": {"this_property": ["r²SCAN DFPT Γ-point phonons, permittivity and Born charges with their ground state (12 atoms, 72 k-points, further k-points of its own for the field's response): 70 s on 4 vCPUs (Intel Xeon 6975P-C).", "r²SCAN single point with Berry-phase polarisation, 7 runs (12 atoms, 150 k-points): 14 to 17 s each on 4 vCPUs, summing to 1.8 min.", "Together these used 12 vCPU-minutes."]}}